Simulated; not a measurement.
{"material": "amorphous Ti₀.₆Ga₀.₄O₁.₃₁N₀.₃₃ on 4H-SiC", "family": "amorphous insulators on GaN and silicon carbide", "design": {"channel": "4H-SiC", "host": "Ti", "guest": "Ga", "share": 0.4, "nitrogen": 0.2}, "what": "one periodic stack of amorphous Ti₀.₆Ga₀.₄O₁.₃₁N₀.₃₃ and 4H-SiC(0001), with two interfaces", "formula": "Ga16Ti24C120H24N16O60Si120", "method": "Quenched from the melt with the learned potential PET-MAD, and partly relaxed in r²SCAN with the channel's inner planes held. The barriers use this stack's line-up, HSE06 edges for the channel, and dielectric-dependent PBE0 edges for the vibrating glass. The channel is two mirrored halves, whose backs are capped with hydrogen and face each other across a gap.", "check_against_measurements": {"summary": "Barriers for holes were compared with 18 photoemission values from three groups, mostly of simple oxides on GaN. A change of insulator within one group's values was 0.63 eV off, against 1.03 eV for predicting no change, but among the metal oxides alone it was hardly better than predicting no change. Barriers for electrons failed the same check (1.6 eV off, no better than no change), and oxynitrides, the interface's own dipole and the other properties are unchecked.", "properties": {"barrier for holes": {"bar": "missed, with an error in a change of 0.63 eV, where 0.5 was allowed and predicting no change gives 1.03", "least_change_taken_as_resolved": "0.65 eV"}}, "failed": {"barrier for electrons": "an error in a change of 1.63 eV, against a bar of 0.50 and 1.60 for predicting no change"}}, "known_limit": "Against 12 measured cases on GaN and SiC, ten of this method's conduction edges were within about 0.8 eV, as often high as low. MgO's was about 3 eV too low, and that of an oxide of Al and Ti 1.5 eV too high. So a change in the barrier for electrons between insulators was no better than predicting none.", "caveats": ["By our own rule, a cell is partly crystallised if its cations' strongest Bragg peak is over half a perfect crystal's. Glassy ones have 0.15 to 0.4 of it, and some lie between.", "The hybrid's gaps of these glasses can miss those of real films by about 2 eV either way. Silica's is 9.9 eV against a measured 8.9 (Afanas'ev and Stesmans, 2000), and MgO's barriers on GaN are 2.3 eV for holes and 0.1 for electrons, against a measured 1.2 and 2.8 (Supardan and colleagues, 2019)."], "quench_ps": 14.4, "partly_crystallised": false, "strongest_bragg_peak_of_the_cations": 0.179, "barriers_ev": {"electrons": 0.115, "holes": 0.794}, "r2scan_gap_at_one_k_point_ev": 1.781, "largest_force_left_ev_angstrom": 0.103, "structure_from_learned_potential": {"lattice_angstrom": [[9.228, 5.328, 0.0], [-9.228, 5.328, 0.0], [0.0, 0.0, 45.317]], "sites_fractional": [["Si", 0.0004, 0.5065, 0.6041], ["Si", 0.164, 0.8339, 0.6027], ["Si", 0.9964, 0.0022, 0.6037], ["Si", 0.1654, 0.3382, 0.6049], ["Si", 0.3339, 0.6693, 0.6033], ["Si", 0.3283, 0.1662, 0.6051], ["Si", 0.4975, 0.5036, 0.6027], ["Si", 0.667, 0.8368, 0.6046], ["Si", 0.4957, 0.0033, 0.6057], ["Si", 0.662, 0.3357, 0.6066], ["Si", 0.8353, 0.67, 0.6041], ["Si", 0.8344, 0.1783, 0.6076], ["C", 0.1674, 0.6697, 0.5899], ["C", 0.3303, 0.0021, 0.5907], ["C", 0.164, 0.1694, 0.5915], ["C", 0.3307, 0.5012, 0.5898], ["C", 0.5006, 0.8374, 0.5913], ["C", 0.4961, 0.3337, 0.5913], ["C", 0.6671, 0.6697, 0.5909], ["C", 0.832, 0.0064, 0.5918], ["C", 0.6649, 0.1702, 0.5922], ["C", 0.8301, 0.5006, 0.5913], ["C", 0.9988, 0.8372, 0.5899], ["C", 0.0005, 0.3386, 0.5915], ["Si", 0.1669, 0.667, 0.5486], ["Si", 0.3333, 0.0008, 0.5491], ["Si", 0.1663, 0.1672, 0.5492], ["Si", 0.3324, 0.4998, 0.5486], ["Si", 0.5005, 0.8345, 0.5494], ["Si", 0.4994, 0.3327, 0.5493], ["Si", 0.6669, 0.6673, 0.549], ["Si", 0.8328, 0.0015, 0.5496], ["Si", 0.6666, 0.1675, 0.5501], ["Si", 0.8322, 0.4993, 0.5494], ["Si", 0.9997, 0.8341, 0.5486], ["Si", 0.9997, 0.3338, 0.5495], ["C", 0.1667, 0.5, 0.5354], ["C", 0.3333, 0.8333, 0.5354], ["C", 0.1667, 1.0, 0.5354], ["C", 0.3333, 0.3333, 0.5354], ["C", 0.5, 0.6667, 0.5354], ["C", 0.5, 0.1667, 0.5354], ["C", 0.6667, 0.5, 0.5354], ["C", 0.8333, 0.8333, 0.5354], ["C", 0.6667, 1.0, 0.5354], ["C", 0.8333, 0.3333, 0.5354], ["C", 0.0, 0.6667, 0.5354], ["C", 0.0, 0.1667, 0.5354], ["Si", 0.1667, 0.5, 0.4936], ["Si", 0.3333, 0.8333, 0.4936], ["Si", 0.1667, 1.0, 0.4936], ["Si", 0.3333, 0.3333, 0.4936], ["Si", 0.5, 0.6667, 0.4936], ["Si", 0.5, 0.1667, 0.4936], ["Si", 0.6667, 0.5, 0.4936], ["Si", 0.8333, 0.8333, 0.4936], ["Si", 0.6667, 1.0, 0.4936], ["Si", 0.8333, 0.3333, 0.4936], ["Si", 0.0, 0.6667, 0.4936], ["Si", 0.0, 0.1667, 0.4936], ["C", 0.1667, 0.6667, 0.4797], ["C", 0.3333, 0.0, 0.4797], ["C", 0.1667, 0.1667, 0.4797], ["C", 0.3333, 0.5, 0.4797], ["C", 0.5, 0.8333, 0.4797], ["C", 0.5, 0.3333, 0.4797], ["C", 0.6667, 0.6667, 0.4797], ["C", 0.8333, 0.0, 0.4797], ["C", 0.6667, 0.1667, 0.4797], ["C", 0.8333, 0.5, 0.4797], ["C", 0.0, 0.8333, 0.4797], ["C", 0.0, 0.3333, 0.4797], ["Si", 0.1667, 0.6667, 0.438], ["Si", 0.3333, 0.0, 0.438], ["Si", 0.1667, 0.1667, 0.438], ["Si", 0.3333, 0.5, 0.438], ["Si", 0.5, 0.8333, 0.438], ["Si", 0.5, 0.3333, 0.438], ["Si", 0.6667, 0.6667, 0.438], ["Si", 0.8333, 0.0, 0.438], ["Si", 0.6667, 0.1667, 0.438], ["Si", 0.8333, 0.5, 0.438], ["Si", 0.0, 0.8333, 0.438], ["Si", 0.0, 0.3333, 0.438], ["C", 1.0, 0.5, 0.4243], ["C", 0.1667, 0.8333, 0.4243], ["C", 0.0, 0.0, 0.4243], ["C", 0.1667, 0.3333, 0.4243], ["C", 0.3333, 0.6667, 0.4243], ["C", 0.3333, 0.1667, 0.4243], ["C", 0.5, 0.5, 0.4243], ["C", 0.6667, 0.8333, 0.4243], ["C", 0.5, 1.0, 0.4243], ["C", 0.6667, 0.3333, 0.4243], ["C", 0.8333, 0.6667, 0.4243], ["C", 0.8333, 0.1667, 0.4243], ["Si", 1.0, 0.5, 0.3825], ["Si", 0.1667, 0.8333, 0.3825], ["Si", 0.0, 0.0, 0.3825], ["Si", 0.1667, 0.3333, 0.3825], ["Si", 0.3333, 0.6667, 0.3825], ["Si", 0.3333, 0.1667, 0.3825], ["Si", 0.5, 0.5, 0.3825], ["Si", 0.6667, 0.8333, 0.3825], ["Si", 0.5, 1.0, 0.3825], ["Si", 0.6667, 0.3333, 0.3825], ["Si", 0.8333, 0.6667, 0.3825], ["Si", 0.8333, 0.1667, 0.3825], ["C", 0.1667, 0.6667, 0.3686], ["C", 0.3333, 0.0, 0.3686], ["C", 0.1667, 0.1667, 0.3686], ["C", 0.3333, 0.5, 0.3686], ["C", 0.5, 0.8333, 0.3686], ["C", 0.5, 0.3333, 0.3686], ["C", 0.6667, 0.6667, 0.3686], ["C", 0.8333, 0.0, 0.3686], ["C", 0.6667, 0.1667, 0.3686], ["C", 0.8333, 0.5, 0.3686], ["C", 0.0, 0.8333, 0.3686], ["C", 0.0, 0.3333, 0.3686], ["H", 0.1667, 0.6667, 0.3449], ["H", 0.3333, 0.0, 0.3449], ["H", 0.1667, 0.1667, 0.3449], ["H", 0.3333, 0.5, 0.3449], ["H", 0.5, 0.8333, 0.3449], ["H", 0.5, 0.3333, 0.3449], ["H", 0.6667, 0.6667, 0.3449], ["H", 0.8333, 0.0, 0.3449], ["H", 0.6667, 0.1667, 0.3449], ["H", 0.8333, 0.5, 0.3449], ["H", 0.0, 0.8333, 0.3449], ["H", 0.0, 0.3333, 0.3449], ["Si", 0.9985, 0.5, 0.0017], ["Si", 0.168, 0.8336, 0.0006], ["Si", 0.0001, 0.0007, 0.0004], ["Si", 0.1687, 0.3367, 0.9998], ["Si", 0.3319, 0.6652, 0.0008], ["Si", 0.3338, 0.1657, 0.0008], ["Si", 0.5048, 0.5018, 0.9983], ["Si", 0.6656, 0.8294, 0.9989], ["Si", 0.4977, 0.9967, 1.0], ["Si", 0.6632, 0.3324, 0.9989], ["Si", 0.8335, 0.6681, 0.9992], ["Si", 0.8367, 0.1656, 0.9978], ["C", 0.1664, 0.6669, 0.0146], ["C", 0.3335, 0.9991, 0.0146], ["C", 0.1668, 0.1684, 0.0133], ["C", 0.3361, 0.5006, 0.0131], ["C", 0.4996, 0.8319, 0.0135], ["C", 0.4997, 0.3335, 0.0139], ["C", 0.668, 0.6667, 0.0139], ["C", 0.8322, 0.9986, 0.0131], ["C", 0.6677, 0.166, 0.0117], ["C", 0.8305, 0.4988, 0.0132], ["C", 0.001, 0.8342, 0.0136], ["C", 0.0001, 0.3328, 0.0139], ["Si", 0.1667, 0.6669, 0.056], ["Si", 0.3335, 0.9998, 0.0559], ["Si", 0.1666, 0.1672, 0.0555], ["Si", 0.3342, 0.5, 0.0552], ["Si", 0.5001, 0.833, 0.0554], ["Si", 0.5003, 0.3338, 0.0554], ["Si", 0.6669, 0.6667, 0.0553], ["Si", 0.8329, 0.9996, 0.0551], ["Si", 0.6671, 0.1668, 0.0547], ["Si", 0.8321, 0.4996, 0.0553], ["Si", 0.9998, 0.8334, 0.0555], ["Si", 0.9998, 0.3328, 0.0555], ["C", 0.1667, 0.5, 0.0693], ["C", 0.3333, 0.8333, 0.0693], ["C", 0.1667, 1.0, 0.0693], ["C", 0.3333, 0.3333, 0.0693], ["C", 0.5, 0.6667, 0.0693], ["C", 0.5, 0.1667, 0.0693], ["C", 0.6667, 0.5, 0.0693], ["C", 0.8333, 0.8333, 0.0693], ["C", 0.6667, 1.0, 0.0693], ["C", 0.8333, 0.3333, 0.0693], ["C", 0.0, 0.6667, 0.0693], ["C", 0.0, 0.1667, 0.0693], ["Si", 0.1667, 0.5, 0.1111], ["Si", 0.3333, 0.8333, 0.1111], ["Si", 0.1667, 1.0, 0.1111], ["Si", 0.3333, 0.3333, 0.1111], ["Si", 0.5, 0.6667, 0.1111], ["Si", 0.5, 0.1667, 0.1111], ["Si", 0.6667, 0.5, 0.1111], ["Si", 0.8333, 0.8333, 0.1111], ["Si", 0.6667, 1.0, 0.1111], ["Si", 0.8333, 0.3333, 0.1111], ["Si", 0.0, 0.6667, 0.1111], ["Si", 0.0, 0.1667, 0.1111], ["C", 0.1667, 0.6667, 0.125], ["C", 0.3333, 0.0, 0.125], ["C", 0.1667, 0.1667, 0.125], ["C", 0.3333, 0.5, 0.125], ["C", 0.5, 0.8333, 0.125], ["C", 0.5, 0.3333, 0.125], ["C", 0.6667, 0.6667, 0.125], ["C", 0.8333, 0.0, 0.125], ["C", 0.6667, 0.1667, 0.125], ["C", 0.8333, 0.5, 0.125], ["C", 0.0, 0.8333, 0.125], ["C", 0.0, 0.3333, 0.125], ["Si", 0.1667, 0.6667, 0.1667], ["Si", 0.3333, 0.0, 0.1667], ["Si", 0.1667, 0.1667, 0.1667], ["Si", 0.3333, 0.5, 0.1667], ["Si", 0.5, 0.8333, 0.1667], ["Si", 0.5, 0.3333, 0.1667], ["Si", 0.6667, 0.6667, 0.1667], ["Si", 0.8333, 0.0, 0.1667], ["Si", 0.6667, 0.1667, 0.1667], ["Si", 0.8333, 0.5, 0.1667], ["Si", 0.0, 0.8333, 0.1667], ["Si", 0.0, 0.3333, 0.1667], ["C", 1.0, 0.5, 0.1805], ["C", 0.1667, 0.8333, 0.1805], ["C", 0.0, 0.0, 0.1805], ["C", 0.1667, 0.3333, 0.1805], ["C", 0.3333, 0.6667, 0.1805], ["C", 0.3333, 0.1667, 0.1805], ["C", 0.5, 0.5, 0.1805], ["C", 0.6667, 0.8333, 0.1805], ["C", 0.5, 1.0, 0.1805], ["C", 0.6667, 0.3333, 0.1805], ["C", 0.8333, 0.6667, 0.1805], ["C", 0.8333, 0.1667, 0.1805], ["Si", 1.0, 0.5, 0.2222], ["Si", 0.1667, 0.8333, 0.2222], ["Si", 0.0, 0.0, 0.2222], ["Si", 0.1667, 0.3333, 0.2222], ["Si", 0.3333, 0.6667, 0.2222], ["Si", 0.3333, 0.1667, 0.2222], ["Si", 0.5, 0.5, 0.2222], ["Si", 0.6667, 0.8333, 0.2222], ["Si", 0.5, 1.0, 0.2222], ["Si", 0.6667, 0.3333, 0.2222], ["Si", 0.8333, 0.6667, 0.2222], ["Si", 0.8333, 0.1667, 0.2222], ["C", 0.1667, 0.6667, 0.2362], ["C", 0.3333, 0.0, 0.2362], ["C", 0.1667, 0.1667, 0.2362], ["C", 0.3333, 0.5, 0.2362], ["C", 0.5, 0.8333, 0.2362], ["C", 0.5, 0.3333, 0.2362], ["C", 0.6667, 0.6667, 0.2362], ["C", 0.8333, 0.0, 0.2362], ["C", 0.6667, 0.1667, 0.2362], ["C", 0.8333, 0.5, 0.2362], ["C", 0.0, 0.8333, 0.2362], ["C", 0.0, 0.3333, 0.2362], ["H", 0.1667, 0.6667, 0.2598], ["H", 0.3333, 0.0, 0.2598], ["H", 0.1667, 0.1667, 0.2598], ["H", 0.3333, 0.5, 0.2598], ["H", 0.5, 0.8333, 0.2598], ["H", 0.5, 0.3333, 0.2598], ["H", 0.6667, 0.6667, 0.2598], ["H", 0.8333, 0.0, 0.2598], ["H", 0.6667, 0.1667, 0.2598], ["H", 0.8333, 0.5, 0.2598], ["H", 0.0, 0.8333, 0.2598], ["H", 0.0, 0.3333, 0.2598], ["Ti", 0.4414, 0.8182, 0.8444], ["O", 0.2583, 0.7938, 0.8558], ["O", 0.9859, 0.6037, 0.8596], ["O", 0.3433, 0.6574, 0.6391], ["Ga", 0.83, 0.8028, 0.7258], ["Ti", 0.3986, 0.3284, 0.7279], ["N", 0.0116, 0.8186, 0.9043], ["O", 0.4796, 0.986, 0.9637], ["Ti", 0.3508, 0.4911, 0.8255], ["N", 0.3169, 0.1622, 0.6449], ["O", 0.4793, 0.7799, 0.9135], ["N", 0.2554, 0.9584, 0.7615], ["O", 0.2421, 0.1824, 0.7529], ["O", 0.4805, 0.6995, 0.6948], ["Ga", 0.6817, 0.5102, 0.9405], ["O", 0.5271, 0.2232, 0.8609], ["O", 0.4253, 0.4165, 0.6893], ["O", 0.9214, 0.277, 0.7015], ["O", 0.1606, 0.8298, 0.639], ["Ti", 0.828, 0.3171, 0.9092], ["O", 0.8315, 0.2783, 0.8724], ["O", 0.4317, 0.1663, 0.8038], ["N", 0.097, 0.6918, 0.7913], ["N", 0.8148, 0.7088, 0.7987], ["Ti", 0.3724, 0.8313, 0.9352], ["N", 0.3921, 0.7611, 0.7456], ["N", 0.9076, 0.0443, 0.8493], ["Ga", 0.3171, 0.9853, 0.6616], ["O", 0.1017, 0.1329, 0.6991], ["Ga", 0.0148, 0.1791, 0.9418], ["Ti", 0.9332, 0.9635, 0.8854], ["O", 0.2015, 0.5219, 0.8267], ["O", 0.8363, 0.6461, 0.7465], ["O", 0.6431, 0.1647, 0.9175], ["N", 0.4338, 0.8436, 0.8039], ["N", 0.8412, 0.6736, 0.961], ["Ga", 0.6616, 0.1026, 0.6622], ["O", 0.8121, 0.479, 0.9103], ["O", 0.691, 0.497, 0.8536], ["O", 0.6539, 0.7439, 0.7467], ["O", 0.6815, 0.835, 0.6412], ["O", 0.6477, 0.3319, 0.9621], ["Ti", 0.8437, 0.6208, 0.8763], ["Ga", 0.5201, 0.081, 0.885], ["Ga", 0.5926, 0.2124, 0.8244], ["O", 0.2824, 0.4246, 0.7407], ["O", 0.6441, 0.3396, 0.6431], ["Ga", 0.177, 0.8113, 0.8914], ["O", 0.3407, 0.1581, 0.965], ["O", 0.5808, 0.0245, 0.6982], ["O", 0.0097, 0.5284, 0.6398], ["O", 0.0193, 0.3541, 0.9192], ["O", 0.0539, 0.1163, 0.9081], ["O", 0.5909, 0.9978, 0.8588], ["Ti", 0.4705, 0.1618, 0.9382], ["O", 0.4963, 0.6006, 0.7919], ["Ti", 0.8313, 0.8784, 0.6667], ["Ti", 0.5802, 0.8866, 0.719], ["Ti", 0.0059, 0.7037, 0.6689], ["N", 0.7894, 0.9438, 0.702], ["Ti", 0.1391, 0.5123, 0.9412], ["O", 0.2515, 0.3056, 0.8024], ["O", 0.8551, 0.1661, 0.962], ["O", 0.2047, 0.5068, 0.6891], ["O", 0.6414, 0.9924, 0.7547], ["O", 0.6542, 0.8176, 0.9632], ["O", 0.0076, 0.0046, 0.9636], ["O", 0.4716, 0.2852, 0.9125], ["N", 0.8436, 0.2045, 0.6454], ["Ti", 0.5313, 0.4126, 0.8783], ["Ga", 0.155, 0.1733, 0.6611], ["O", 0.9953, 0.0066, 0.6414], ["Ti", 0.8832, 0.8929, 0.8224], ["Ga", 0.7972, 0.1319, 0.8467], ["Ti", 0.9866, 0.773, 0.7767], ["O", 0.4783, 0.6769, 0.8464], ["O", 0.1807, 0.886, 0.6917], ["Ga", 0.3099, 0.5919, 0.7248], ["O", 0.0055, 0.506, 0.9653], ["N", 0.6342, 0.5848, 0.9054], ["Ga", 0.1133, 0.6355, 0.8295], ["O", 0.3847, 0.4041, 0.8574], ["O", 0.0667, 0.9614, 0.804], ["Ti", 0.2012, 0.0091, 0.7267], ["N", 0.7492, 0.201, 0.8112], ["O", 0.5224, 0.5097, 0.9627], ["N", 0.9589, 0.1841, 0.7593], ["N", 0.484, 0.0057, 0.6431], ["Ti", 0.3792, 0.5615, 0.6679], ["O", 0.3145, 0.6583, 0.9644], ["O", 0.877, 0.7955, 0.8566], ["Ti", 0.6723, 0.6034, 0.77], ["Ti", 0.006, 0.8335, 0.9453], ["Ti", 0.7842, 0.0983, 0.7813], ["Ga", 0.2865, 0.808, 0.7748], ["Ti", 0.542, 0.7893, 0.781], ["O", 0.8583, 0.6883, 0.6397], ["Ti", 0.0018, 0.4055, 0.6739], ["O", 0.9766, 0.5561, 0.6912], ["O", 0.7385, 0.9202, 0.7996], ["O", 0.3801, 0.1653, 0.709], ["Ti", 0.624, 0.7423, 0.9248], ["O", 0.0081, 0.9186, 0.7422], ["O", 0.5519, 0.418, 0.7509], ["Ga", 0.1523, 0.2928, 0.7688], ["O", 0.1671, 0.3378, 0.6423], ["O", 0.771, 0.8969, 0.9071], ["N", 0.3578, 0.9696, 0.91], ["O", 0.882, 0.7604, 0.6887], ["Ga", 0.485, 0.3397, 0.659], ["O", 0.1902, 0.6718, 0.9171], ["O", 0.1666, 0.8346, 0.9641], ["Ga", 0.9427, 0.1304, 0.7186], ["O", 0.1641, 0.3456, 0.9631], ["O", 0.4879, 0.5013, 0.639], ["Ti", 0.2571, 0.0996, 0.7894]]}, "structure_after_r2scan": {"lattice_angstrom": [[9.228, 5.328, 0.0], [-9.228, 5.328, 0.0], [0.0, 0.0, 45.317]], "sites_fractional": [["Si", 0.0015, 0.5062, 0.6045], ["Si", 0.165, 0.8328, 0.6031], ["Si", 0.9964, 0.0, 0.6037], ["Si", 0.165, 0.3357, 0.6051], ["Si", 0.3346, 0.6675, 0.604], ["Si", 0.3288, 0.164, 0.605], ["Si", 0.4978, 0.5015, 0.6026], ["Si", 0.6676, 0.835, 0.6046], ["Si", 0.4969, 0.0022, 0.606], ["Si", 0.6638, 0.3355, 0.6063], ["Si", 0.8349, 0.6699, 0.6042], ["Si", 0.835, 0.1776, 0.6076], ["C", 0.1684, 0.6688, 0.5902], ["C", 0.3312, 0.0006, 0.5907], ["C", 0.1641, 0.1677, 0.5916], ["C", 0.3307, 0.4995, 0.5901], ["C", 0.501, 0.836, 0.5915], ["C", 0.4967, 0.3324, 0.5911], ["C", 0.6667, 0.6681, 0.5907], ["C", 0.8325, 0.0051, 0.5918], ["C", 0.6655, 0.1693, 0.592], ["C", 0.8316, 0.5009, 0.5915], ["C", 0.9997, 0.836, 0.59], ["C", 0.0012, 0.3381, 0.5916], ["Si", 0.1672, 0.6668, 0.5489], ["Si", 0.3334, 0.0003, 0.5492], ["Si", 0.1662, 0.1668, 0.5493], ["Si", 0.3322, 0.4995, 0.5488], ["Si", 0.5005, 0.8341, 0.5495], ["Si", 0.4994, 0.3324, 0.5493], ["Si", 0.6669, 0.667, 0.549], ["Si", 0.8329, 0.0013, 0.5496], ["Si", 0.6667, 0.1671, 0.5501], ["Si", 0.8326, 0.4995, 0.5495], ["Si", 0.9999, 0.8338, 0.5487], ["Si", 1.0, 0.3339, 0.5496], ["C", 0.1667, 0.5, 0.5354], ["C", 0.3333, 0.8333, 0.5354], ["C", 0.1667, 1.0, 0.5354], ["C", 0.3333, 0.3333, 0.5354], ["C", 0.5, 0.6667, 0.5354], ["C", 0.5, 0.1667, 0.5354], ["C", 0.6667, 0.5, 0.5354], ["C", 0.8333, 0.8333, 0.5354], ["C", 0.6667, 1.0, 0.5354], ["C", 0.8333, 0.3333, 0.5354], ["C", 0.0, 0.6667, 0.5354], ["C", 0.0, 0.1667, 0.5354], ["Si", 0.1667, 0.5, 0.4936], ["Si", 0.3333, 0.8333, 0.4936], ["Si", 0.1667, 1.0, 0.4936], ["Si", 0.3333, 0.3333, 0.4936], ["Si", 0.5, 0.6667, 0.4936], ["Si", 0.5, 0.1667, 0.4936], ["Si", 0.6667, 0.5, 0.4936], ["Si", 0.8333, 0.8333, 0.4936], ["Si", 0.6667, 1.0, 0.4936], ["Si", 0.8333, 0.3333, 0.4936], ["Si", 0.0, 0.6667, 0.4936], ["Si", 0.0, 0.1667, 0.4936], ["C", 0.1667, 0.6667, 0.4797], ["C", 0.3333, 0.0, 0.4797], ["C", 0.1667, 0.1667, 0.4797], ["C", 0.3333, 0.5, 0.4797], ["C", 0.5, 0.8333, 0.4797], ["C", 0.5, 0.3333, 0.4797], ["C", 0.6667, 0.6667, 0.4797], ["C", 0.8333, 0.0, 0.4797], ["C", 0.6667, 0.1667, 0.4797], ["C", 0.8333, 0.5, 0.4797], ["C", 0.0, 0.8333, 0.4797], ["C", 0.0, 0.3333, 0.4797], ["Si", 0.1667, 0.6667, 0.438], ["Si", 0.3333, 0.0, 0.438], ["Si", 0.1667, 0.1667, 0.438], ["Si", 0.3333, 0.5, 0.438], ["Si", 0.5, 0.8333, 0.438], ["Si", 0.5, 0.3333, 0.438], ["Si", 0.6667, 0.6667, 0.438], ["Si", 0.8333, 0.0, 0.438], ["Si", 0.6667, 0.1667, 0.438], ["Si", 0.8333, 0.5, 0.438], ["Si", 0.0, 0.8333, 0.438], ["Si", 0.0, 0.3333, 0.438], ["C", 1.0, 0.5, 0.4243], ["C", 0.1667, 0.8333, 0.4243], ["C", 0.0, 0.0, 0.4243], ["C", 0.1667, 0.3333, 0.4243], ["C", 0.3333, 0.6667, 0.4243], ["C", 0.3333, 0.1667, 0.4243], ["C", 0.5, 0.5, 0.4243], ["C", 0.6667, 0.8333, 0.4243], ["C", 0.5, 1.0, 0.4243], ["C", 0.6667, 0.3333, 0.4243], ["C", 0.8333, 0.6667, 0.4243], ["C", 0.8333, 0.1667, 0.4243], ["Si", 1.0, 0.5, 0.3825], ["Si", 0.1667, 0.8333, 0.3825], ["Si", 0.0, 0.0, 0.3825], ["Si", 0.1667, 0.3333, 0.3825], ["Si", 0.3333, 0.6667, 0.3825], ["Si", 0.3333, 0.1667, 0.3825], ["Si", 0.5, 0.5, 0.3825], ["Si", 0.6667, 0.8333, 0.3825], ["Si", 0.5, 1.0, 0.3825], ["Si", 0.6667, 0.3333, 0.3825], ["Si", 0.8333, 0.6667, 0.3825], ["Si", 0.8333, 0.1667, 0.3825], ["C", 0.1667, 0.6667, 0.3686], ["C", 0.3333, 0.0, 0.3686], ["C", 0.1667, 0.1667, 0.3686], ["C", 0.3333, 0.5, 0.3686], ["C", 0.5, 0.8333, 0.3686], ["C", 0.5, 0.3333, 0.3686], ["C", 0.6667, 0.6667, 0.3686], ["C", 0.8333, 0.0, 0.3686], ["C", 0.6667, 0.1667, 0.3686], ["C", 0.8333, 0.5, 0.3686], ["C", 0.0, 0.8333, 0.3686], ["C", 0.0, 0.3333, 0.3686], ["H", 0.1667, 0.6667, 0.3449], ["H", 0.3333, 0.0, 0.3449], ["H", 0.1667, 0.1667, 0.3449], ["H", 0.3333, 0.5, 0.3449], ["H", 0.5, 0.8333, 0.3449], ["H", 0.5, 0.3333, 0.3449], ["H", 0.6667, 0.6667, 0.3449], ["H", 0.8333, 0.0, 0.3449], ["H", 0.6667, 0.1667, 0.3449], ["H", 0.8333, 0.5, 0.3449], ["H", 0.0, 0.8333, 0.3449], ["H", 0.0, 0.3333, 0.3449], ["Si", 0.0002, 0.4977, 0.0013], ["Si", 0.1664, 0.8317, 0.0007], ["Si", 0.0002, 0.9979, 0.001], ["Si", 0.1702, 0.3338, 0.0006], ["Si", 0.3325, 0.6631, 0.0017], ["Si", 0.3349, 0.1634, 0.0004], ["Si", 0.5068, 0.5033, 0.9978], ["Si", 0.6653, 0.8287, 0.9999], ["Si", 0.4974, 0.9928, 0.0005], ["Si", 0.6633, 0.3287, 0.9991], ["Si", 0.8329, 0.6655, 0.9991], ["Si", 0.8382, 0.164, 0.9977], ["C", 0.1663, 0.6653, 0.0145], ["C", 0.3334, 0.997, 0.0145], ["C", 0.1681, 0.1657, 0.0135], ["C", 0.3372, 0.4987, 0.0135], ["C", 0.4994, 0.8297, 0.0144], ["C", 0.5002, 0.3331, 0.0132], ["C", 0.6689, 0.6658, 0.0142], ["C", 0.8329, 0.9977, 0.0134], ["C", 0.6679, 0.1633, 0.0118], ["C", 0.8314, 0.4965, 0.0128], ["C", 0.9998, 0.8313, 0.014], ["C", 0.0011, 0.3313, 0.014], ["Si", 0.1666, 0.6667, 0.0559], ["Si", 0.3332, 0.9993, 0.0558], ["Si", 0.167, 0.1667, 0.0555], ["Si", 0.3346, 0.4996, 0.0553], ["Si", 0.4999, 0.8326, 0.0557], ["Si", 0.5001, 0.3338, 0.055], ["Si", 0.6671, 0.6664, 0.0553], ["Si", 0.833, 0.9995, 0.0552], ["Si", 0.6672, 0.1661, 0.0547], ["Si", 0.8323, 0.4992, 0.0551], ["Si", 0.9993, 0.8327, 0.0556], ["Si", 0.9998, 0.3325, 0.0554], ["C", 0.1667, 0.5, 0.0693], ["C", 0.3333, 0.8333, 0.0693], ["C", 0.1667, 1.0, 0.0693], ["C", 0.3333, 0.3333, 0.0693], ["C", 0.5, 0.6667, 0.0693], ["C", 0.5, 0.1667, 0.0693], ["C", 0.6667, 0.5, 0.0693], ["C", 0.8333, 0.8333, 0.0693], ["C", 0.6667, 1.0, 0.0693], ["C", 0.8333, 0.3333, 0.0693], ["C", 0.0, 0.6667, 0.0693], ["C", 0.0, 0.1667, 0.0693], ["Si", 0.1667, 0.5, 0.1111], ["Si", 0.3333, 0.8333, 0.1111], ["Si", 0.1667, 1.0, 0.1111], ["Si", 0.3333, 0.3333, 0.1111], ["Si", 0.5, 0.6667, 0.1111], ["Si", 0.5, 0.1667, 0.1111], ["Si", 0.6667, 0.5, 0.1111], ["Si", 0.8333, 0.8333, 0.1111], ["Si", 0.6667, 1.0, 0.1111], ["Si", 0.8333, 0.3333, 0.1111], ["Si", 0.0, 0.6667, 0.1111], ["Si", 0.0, 0.1667, 0.1111], ["C", 0.1667, 0.6667, 0.125], ["C", 0.3333, 0.0, 0.125], ["C", 0.1667, 0.1667, 0.125], ["C", 0.3333, 0.5, 0.125], ["C", 0.5, 0.8333, 0.125], ["C", 0.5, 0.3333, 0.125], ["C", 0.6667, 0.6667, 0.125], ["C", 0.8333, 0.0, 0.125], ["C", 0.6667, 0.1667, 0.125], ["C", 0.8333, 0.5, 0.125], ["C", 0.0, 0.8333, 0.125], ["C", 0.0, 0.3333, 0.125], ["Si", 0.1667, 0.6667, 0.1667], ["Si", 0.3333, 0.0, 0.1667], ["Si", 0.1667, 0.1667, 0.1667], ["Si", 0.3333, 0.5, 0.1667], ["Si", 0.5, 0.8333, 0.1667], ["Si", 0.5, 0.3333, 0.1667], ["Si", 0.6667, 0.6667, 0.1667], ["Si", 0.8333, 0.0, 0.1667], ["Si", 0.6667, 0.1667, 0.1667], ["Si", 0.8333, 0.5, 0.1667], ["Si", 0.0, 0.8333, 0.1667], ["Si", 0.0, 0.3333, 0.1667], ["C", 1.0, 0.5, 0.1805], ["C", 0.1667, 0.8333, 0.1805], ["C", 0.0, 0.0, 0.1805], ["C", 0.1667, 0.3333, 0.1805], ["C", 0.3333, 0.6667, 0.1805], ["C", 0.3333, 0.1667, 0.1805], ["C", 0.5, 0.5, 0.1805], ["C", 0.6667, 0.8333, 0.1805], ["C", 0.5, 1.0, 0.1805], ["C", 0.6667, 0.3333, 0.1805], ["C", 0.8333, 0.6667, 0.1805], ["C", 0.8333, 0.1667, 0.1805], ["Si", 1.0, 0.5, 0.2222], ["Si", 0.1667, 0.8333, 0.2222], ["Si", 0.0, 0.0, 0.2222], ["Si", 0.1667, 0.3333, 0.2222], ["Si", 0.3333, 0.6667, 0.2222], ["Si", 0.3333, 0.1667, 0.2222], ["Si", 0.5, 0.5, 0.2222], ["Si", 0.6667, 0.8333, 0.2222], ["Si", 0.5, 1.0, 0.2222], ["Si", 0.6667, 0.3333, 0.2222], ["Si", 0.8333, 0.6667, 0.2222], ["Si", 0.8333, 0.1667, 0.2222], ["C", 0.1667, 0.6667, 0.2362], ["C", 0.3333, 0.0, 0.2362], ["C", 0.1667, 0.1667, 0.2362], ["C", 0.3333, 0.5, 0.2362], ["C", 0.5, 0.8333, 0.2362], ["C", 0.5, 0.3333, 0.2362], ["C", 0.6667, 0.6667, 0.2362], ["C", 0.8333, 0.0, 0.2362], ["C", 0.6667, 0.1667, 0.2362], ["C", 0.8333, 0.5, 0.2362], ["C", 0.0, 0.8333, 0.2362], ["C", 0.0, 0.3333, 0.2362], ["H", 0.1667, 0.6667, 0.2598], ["H", 0.3333, 0.0, 0.2598], ["H", 0.1667, 0.1667, 0.2598], ["H", 0.3333, 0.5, 0.2598], ["H", 0.5, 0.8333, 0.2598], ["H", 0.5, 0.3333, 0.2598], ["H", 0.6667, 0.6667, 0.2598], ["H", 0.8333, 0.0, 0.2598], ["H", 0.6667, 0.1667, 0.2598], ["H", 0.8333, 0.5, 0.2598], ["H", 0.0, 0.8333, 0.2598], ["H", 0.0, 0.3333, 0.2598], ["Ti", 0.4535, 0.7954, 0.8449], ["O", 0.2694, 0.7678, 0.8565], ["O", 0.9942, 0.5722, 0.8586], ["O", 0.3435, 0.6538, 0.6397], ["Ga", 0.8438, 0.7846, 0.7256], ["Ti", 0.4074, 0.3091, 0.7268], ["N", 0.027, 0.8019, 0.9042], ["O", 0.4804, 0.9751, 0.9643], ["Ti", 0.3664, 0.4709, 0.8249], ["N", 0.3184, 0.158, 0.6447], ["O", 0.4997, 0.7546, 0.9139], ["N", 0.27, 0.9412, 0.7616], ["O", 0.2531, 0.1621, 0.7522], ["O", 0.4897, 0.6862, 0.6947], ["Ga", 0.7019, 0.4931, 0.9399], ["O", 0.5371, 0.198, 0.8611], ["O", 0.4323, 0.4062, 0.6896], ["O", 0.9375, 0.26, 0.7007], ["O", 0.1628, 0.8298, 0.6393], ["Ti", 0.8368, 0.2949, 0.911], ["O", 0.8395, 0.2489, 0.8746], ["O", 0.4443, 0.1493, 0.8039], ["N", 0.1137, 0.6744, 0.7915], ["N", 0.8287, 0.6863, 0.7984], ["Ti", 0.3996, 0.8143, 0.9354], ["N", 0.4089, 0.7423, 0.7464], ["N", 0.9087, 0.0113, 0.8503], ["Ga", 0.3219, 0.9836, 0.6627], ["O", 0.1154, 0.1216, 0.6993], ["Ga", 0.0217, 0.1697, 0.9425], ["Ti", 0.9421, 0.9348, 0.8869], ["O", 0.2164, 0.5007, 0.8257], ["O", 0.8511, 0.6253, 0.7465], ["O", 0.6494, 0.1485, 0.9191], ["N", 0.4508, 0.8269, 0.8044], ["N", 0.8389, 0.6686, 0.9606], ["Ga", 0.6664, 0.09, 0.6625], ["O", 0.83, 0.4627, 0.9111], ["O", 0.7003, 0.4692, 0.854], ["O", 0.6674, 0.7215, 0.7468], ["O", 0.6851, 0.8325, 0.6411], ["O", 0.6491, 0.3219, 0.9622], ["Ti", 0.8558, 0.5934, 0.8752], ["Ga", 0.5342, 0.0617, 0.8858], ["Ga", 0.6039, 0.1894, 0.8246], ["O", 0.2938, 0.4058, 0.7407], ["O", 0.6493, 0.3424, 0.6426], ["Ga", 0.1942, 0.7972, 0.8922], ["O", 0.3434, 0.1513, 0.9646], ["O", 0.5984, 0.0099, 0.6987], ["O", 0.0122, 0.5262, 0.6403], ["O", 0.0326, 0.3411, 0.9194], ["O", 0.0529, 0.0917, 0.9095], ["O", 0.6025, 0.9718, 0.8607], ["Ti", 0.4689, 0.1401, 0.9386], ["O", 0.5123, 0.5797, 0.792], ["Ti", 0.8345, 0.8516, 0.6644], ["Ti", 0.5952, 0.8694, 0.7189], ["Ti", 0.0172, 0.6897, 0.6699], ["N", 0.8022, 0.9198, 0.7018], ["Ti", 0.1464, 0.5012, 0.9417], ["O", 0.2635, 0.281, 0.8015], ["O", 0.861, 0.1655, 0.9618], ["O", 0.2129, 0.4938, 0.6898], ["O", 0.6547, 0.9711, 0.7549], ["O", 0.649, 0.8172, 0.9644], ["O", 0.0076, 0.9993, 0.9644], ["O", 0.4677, 0.2547, 0.9113], ["N", 0.8447, 0.2051, 0.6453], ["Ti", 0.5378, 0.3882, 0.8785], ["Ga", 0.1569, 0.1662, 0.6612], ["O", 0.9942, 0.0001, 0.6416], ["Ti", 0.8967, 0.8679, 0.8229], ["Ga", 0.8064, 0.107, 0.8478], ["Ti", 0.0011, 0.7528, 0.7764], ["O", 0.4914, 0.6545, 0.8462], ["O", 0.1899, 0.866, 0.6924], ["Ga", 0.3201, 0.574, 0.7253], ["O", 0.0106, 0.4998, 0.9648], ["N", 0.6348, 0.5512, 0.9061], ["Ga", 0.1274, 0.6132, 0.8294], ["O", 0.393, 0.3798, 0.8567], ["O", 0.0802, 0.9411, 0.8044], ["Ti", 0.2132, 0.9899, 0.7272], ["N", 0.7595, 0.1742, 0.8122], ["O", 0.5321, 0.5206, 0.962], ["N", 0.9694, 0.161, 0.7591], ["N", 0.4886, 0.0064, 0.6436], ["Ti", 0.3822, 0.554, 0.6675], ["O", 0.3192, 0.653, 0.9653], ["O", 0.8911, 0.7696, 0.8568], ["Ti", 0.6863, 0.58, 0.7691], ["Ti", 0.0042, 0.8293, 0.9442], ["Ti", 0.7957, 0.0753, 0.7815], ["Ga", 0.3039, 0.7917, 0.7751], ["Ti", 0.5559, 0.7677, 0.7814], ["O", 0.8537, 0.6921, 0.64], ["Ti", 0.0071, 0.3898, 0.6733], ["O", 0.9883, 0.5411, 0.692], ["O", 0.7531, 0.8982, 0.7992], ["O", 0.3876, 0.1451, 0.7072], ["Ti", 0.6299, 0.7058, 0.9299], ["O", 0.0207, 0.8969, 0.7429], ["O", 0.5605, 0.3945, 0.75], ["Ga", 0.1632, 0.2729, 0.7682], ["O", 0.1642, 0.3312, 0.6427], ["O", 0.7924, 0.8527, 0.9123], ["N", 0.3722, 0.9485, 0.9105], ["O", 0.8926, 0.7392, 0.6892], ["Ga", 0.4883, 0.3333, 0.6586], ["O", 0.2116, 0.6605, 0.9173], ["O", 0.1571, 0.8307, 0.9643], ["Ga", 0.9521, 0.1094, 0.7182], ["O", 0.1697, 0.3389, 0.9638], ["O", 0.488, 0.4955, 0.6389], ["Ti", 0.2705, 0.0852, 0.7896]]}, "definitions": "The barrier for holes is the channel's valence edge less the insulator's, and that for electrons is the insulator's conduction edge less the channel's. By our own rule, the glass's valence edge passes over one filled level for every 20 anions, which in oxides usually puts it 0.2 to 0.7 eV under the highest, and with nitrogen can put it further. Its conduction edge passes over up to as many empty levels that are spread over fewer than ten atoms.", "run_times": ["r²SCAN and HSE06 on the channel's crystal (8 atoms): 8 s on 16 vCPUs (Intel Xeon).", "melt, quench and vibrations of the glass with PET-MAD, 6 runs (113 atoms): 3,117 to 3,287 s each on 4 vCPUs (AMD EPYC).", "r²SCAN relaxation of the glass in the DFT code, 6 runs (113 atoms): 217 to 838 s each on 16 vCPUs (AMD EPYC, Intel Xeon).", "levels of the glass in the DFT code, once with HSE06 and twice with dielectric-dependent PBE0, 6 runs (113 atoms): 338 to 875 s each on 16 vCPUs (AMD EPYC, Intel Xeon).", "melt and quench of the insulator on the channel with PET-MAD, 10 runs (284 atoms): 947 to 1,923 s each on 16 vCPUs (AMD EPYC).", "r²SCAN relaxation of the stack in the DFT code, 10 runs (380 atoms): 244 to 618 s each on 16 vCPUs (Intel Xeon)."]}